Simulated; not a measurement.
{"formula": "RbEr2Cu3S5", "space_group": "Cmcm", "property": "phonon spectrum", "method": {"name": "harmonic phonons by finite displacements in r²SCAN", "program": "Our DFT code for the forces and phonopy 4.13 for the interpolation, with our own scripts for the force constants and sums", "known_error": "In our tests of r²SCAN on insulators without moments, the highest optical frequency at Γ, without any longitudinal shift, was typically 1.3% from the measured one (91 crystals) and the entropy at 298 K 1.2% (62), with nine in ten within about 6 and 4%, but one soft polar mode was 30% too low."}, "notes": ["The force constants are from frozen waves at 6 distinct wavevectors, on a superlattice that is at least 7 Å across.", "The LO–TO splitting is from Born charges and ε∞ found by perturbation theory in our DFT code with r²SCAN.", "The optical frequencies at Γ are without the shift of the longitudinal modes.", "On a superlattice under 10 Å across the displacements may be off by 5% or more, since it has few of the long waves on which they rest.", "The sums over the modes are given whether or not the crystal survives to each temperature, and leave out anharmonicity and thermal expansion.", "The sums also lack the part of the 4f electrons that are held in the core.", "An instability between the calculated wavevectors could be missed, as could a weak one to a uniform strain.", "The Debye temperature is that of a Debye spectrum with the same mean frequency, and can lie far from the usual one, which rests on the sound waves.", "The dispersion's lines are in the reciprocal axes of the conventional cell, and run from Γ up to the wave that doubles the primitive cell. A point with * is interpolated, which is least sure for the lowest branches, and can make a real mode imaginary. At ζ = 0 the longitudinal modes have their shift for that direction. On a superlattice under 10 Å across, a low mode with * can be off by half or more, as one was in our test of HfVGe.", "Wavevectors q are in the reciprocal axes of the conventional cell. After ≡ comes the shortest equivalent one.", "Our tests of these vibrations against measurement had no crystal with a partly filled 4f shell in the core.", "The remaining notes are on the crystal's structure and ground state.", "Er is calculated as trivalent, with its 4f electrons held in the core, so their moment and levels are left out. Its PAW file is pslibrary's, regenerated with an added f projector that was set by agreement with VASP.", "r²SCAN puts Cu's and Ag's filled d levels too high, so such a compound's gap is typically 0.6 to 1.1 eV too narrow, and can close."], "values": {"has_imaginary_modes": false, "highest_frequency_cm-1": 350, "optical_frequencies_at_gamma_cm-1": [32, 38, 50, 53, 53, 55, 64, 65, 69, 72, 72, 72, 74, 76, 78, 86, 86, 88, 88, 88, 89, 91, 92, 93, 98, 102, 102, 104, 119, 123, 130, 137, 138, 174, 195, 202, 210, 210, 215, 218, 218, 227, 228, 239, 239, 248, 250, 264, 264, 264, 266, 267, 269, 269, 286, 289, 293, 294, 301, 307, 308, 337, 349], "highest_longitudinal_frequency_at_gamma_cm-1": 350, "frequencies_at_zone_boundary_cm-1": {"q = (0, 0, 1/2)": [22, 22, 23, 23, 43, 43, 54, 54, 59, 59, 65, 65, 71, 71, 75, 75, 80, 80, 83, 83, 86, 86, 88, 88, 92, 92, 96, 96, 103, 103, 113, 113, 127, 127, 138, 138, 197, 197, 210, 210, 210, 210, 218, 218, 231, 231, 239, 239, 249, 249, 264, 264, 267, 267, 269, 269, 283, 283, 293, 293, 302, 302, 307, 307, 350, 350], "q = (1, 0, 0) ≡ (0, 1, 0)": [36, 42, 44, 50, 52, 57, 63, 63, 64, 67, 69, 72, 73, 76, 76, 79, 79, 80, 81, 84, 86, 86, 87, 90, 90, 90, 93, 95, 110, 110, 112, 113, 118, 122, 132, 135, 184, 186, 197, 200, 217, 218, 222, 222, 239, 242, 248, 250, 257, 257, 261, 262, 266, 266, 268, 270, 272, 287, 289, 293, 294, 302, 303, 314, 336, 339], "q = (1, 0, 1/2) ≡ (0, 1, 1/2)": [41, 41, 45, 45, 54, 54, 64, 64, 66, 66, 69, 69, 72, 72, 77, 77, 80, 80, 84, 84, 86, 86, 89, 89, 90, 90, 98, 98, 102, 102, 113, 113, 122, 122, 134, 134, 182, 182, 202, 202, 218, 218, 222, 222, 238, 238, 250, 250, 257, 257, 260, 260, 266, 266, 270, 270, 280, 280, 294, 294, 294, 294, 310, 310, 338, 338], "q = (1/2, 1/2, 0)": [46, 51, 62, 64, 66, 67, 72, 72, 74, 76, 77, 78, 79, 80, 81, 84, 88, 90, 90, 92, 92, 94, 107, 107, 110, 110, 114, 115, 123, 124, 127, 129, 132, 134, 135, 135, 182, 189, 206, 210, 230, 232, 238, 243, 246, 249, 250, 255, 256, 257, 263, 265, 266, 268, 272, 276, 282, 282, 304, 304, 312, 314, 317, 320, 332, 332], "q = (1/2, 1/2, 1/2)": [48, 48, 63, 63, 67, 67, 73, 73, 76, 76, 79, 79, 81, 81, 81, 81, 88, 88, 90, 90, 93, 93, 107, 107, 110, 110, 115, 115, 124, 124, 128, 128, 134, 134, 135, 135, 185, 185, 208, 208, 231, 231, 241, 241, 246, 246, 253, 253, 257, 257, 264, 264, 266, 266, 275, 275, 282, 282, 304, 304, 313, 313, 318, 318, 332, 332]}, "dispersion_cm-1": {"(ζ, 0, 0)": {"ζ = 0": [0, 0, 0, 32, 38, 50, 53, 53, 55, 64, 65, 69, 72, 72, 72, 74, 77, 77, 86, 86, 88, 88, 89, 91, 91, 92, 96, 98, 102, 102, 104, 119, 123, 130, 137, 138, 174, 195, 202, 210, 215, 218, 218, 227, 228, 239, 239, 247, 249, 250, 263, 264, 266, 267, 269, 269, 284, 286, 289, 294, 301, 302, 307, 308, 337, 349], "ζ = 1/2*": [45, 51, 63, 64, 67, 67, 71, 72, 73, 76, 77, 78, 80, 80, 81, 82, 89, 91, 91, 92, 92, 94, 107, 108, 110, 110, 113, 115, 124, 125, 127, 129, 132, 134, 135, 136, 182, 189, 206, 210, 231, 232, 238, 243, 246, 249, 250, 255, 256, 256, 262, 266, 268, 271, 272, 274, 281, 281, 304, 304, 312, 315, 317, 320, 332, 333], "ζ = 1": [36, 42, 44, 50, 52, 57, 63, 63, 64, 67, 69, 72, 73, 76, 76, 79, 79, 80, 81, 84, 86, 86, 87, 90, 90, 90, 93, 95, 110, 110, 112, 113, 118, 122, 132, 135, 184, 186, 197, 200, 217, 218, 222, 222, 239, 242, 248, 250, 257, 257, 261, 262, 266, 266, 268, 270, 272, 287, 289, 293, 294, 302, 303, 314, 336, 339]}, "(0, ζ, 0)": {"ζ = 0": [0, 0, 0, 32, 38, 50, 53, 53, 55, 64, 65, 69, 72, 72, 73, 74, 77, 77, 86, 86, 88, 88, 88, 89, 91, 92, 93, 98, 102, 102, 107, 119, 123, 131, 137, 138, 174, 195, 202, 210, 210, 215, 218, 218, 228, 239, 239, 249, 250, 263, 264, 264, 266, 267, 269, 269, 270, 289, 291, 293, 294, 301, 308, 310, 337, 349], "ζ = 1/2*": [25, 28, 44, 45, 48, 50, 51, 55, 62, 64, 66, 70, 71, 73, 75, 77, 77, 81, 85, 85, 86, 86, 87, 89, 91, 91, 95, 99, 100, 104, 110, 120, 121, 126, 135, 136, 179, 188, 201, 206, 214, 214, 220, 220, 239, 239, 242, 247, 255, 260, 261, 266, 266, 267, 267, 268, 272, 289, 290, 293, 294, 301, 304, 313, 336, 344], "ζ = 1": [36, 42, 44, 50, 52, 57, 63, 63, 64, 67, 69, 72, 73, 76, 76, 79, 79, 80, 81, 84, 86, 86, 87, 90, 90, 90, 93, 95, 110, 110, 112, 113, 118, 122, 132, 135, 184, 186, 197, 200, 217, 218, 222, 222, 239, 242, 248, 250, 257, 257, 261, 262, 266, 266, 268, 270, 272, 287, 289, 293, 294, 302, 303, 314, 336, 339]}, "(0, 0, ζ)": {"ζ = 0": [0, 0, 0, 35, 38, 50, 53, 55, 56, 64, 65, 69, 72, 72, 72, 74, 77, 78, 86, 86, 88, 88, 88, 89, 91, 92, 93, 99, 102, 102, 104, 119, 124, 130, 137, 138, 195, 202, 205, 210, 210, 215, 218, 218, 227, 234, 239, 239, 249, 250, 264, 264, 266, 267, 269, 269, 280, 286, 293, 294, 301, 302, 307, 308, 349, 350], "ζ = 1/4*": [11, 12, 23, 31, 33, 52, 53, 54, 60, 60, 63, 68, 70, 72, 74, 75, 78, 78, 84, 86, 86, 87, 88, 89, 92, 92, 93, 98, 103, 103, 107, 117, 125, 129, 137, 138, 196, 200, 207, 210, 210, 213, 218, 218, 228, 233, 239, 239, 249, 250, 264, 264, 266, 267, 269, 269, 281, 285, 293, 294, 301, 302, 307, 308, 349, 350], "ζ = 1/2": [22, 22, 23, 23, 43, 43, 54, 54, 59, 59, 65, 65, 71, 71, 75, 75, 80, 80, 83, 83, 86, 86, 88, 88, 92, 92, 96, 96, 103, 103, 113, 113, 127, 127, 138, 138, 197, 197, 210, 210, 210, 210, 218, 218, 231, 231, 239, 239, 249, 249, 264, 264, 267, 267, 269, 269, 283, 283, 293, 293, 302, 302, 307, 307, 350, 350]}}, "density_of_states": {"bin_width_cm-1": 20, "percent_of_modes": [0, 1, 6, 16, 14, 10, 8, 0, 0, 3, 4, 7, 8, 9, 6, 6, 3, 0]}, "mean_frequency_cm-1": 167, "mean_frequency_by_element_cm-1": {"Rb": 84, "Er": 107, "Cu": 102, "S": 247}, "debye_temperature_of_the_mean_frequency_K": 321, "widest_gap_cm-1": 36, "branch_groups": [{"branches": 36, "range_cm-1": [0, 138], "kinetic_energy_percent": {"Cu": 46, "Er": 30, "Rb": 17}}, {"branches": 28, "range_cm-1": [174, 320], "kinetic_energy_percent": {"S": 90}}, {"branches": 2, "range_cm-1": [329, 350], "kinetic_energy_percent": {"S": 97}}], "zero_point_energy_meV_per_atom": 31.1, "vibrational_free_energy_meV_per_atom": {"50 K": 30, "100 K": 26, "200 K": 4, "298 K": -27, "600 K": -168, "1000 K": -413}, "vibrational_entropy_J_per_K_mol_atoms": {"50 K": 4.9, "100 K": 13.3, "200 K": 26.5, "298 K": 35.5, "600 K": 52.3, "1000 K": 64.9}, "isochoric_heat_capacity_J_per_K_mol_atoms": {"50 K": 8.7, "100 K": 15.8, "200 K": 21.6, "298 K": 23.3, "600 K": 24.5, "1000 K": 24.8}, "isochoric_specific_heat_at_298_K_J_per_g_K": 0.333, "mean_on_site_force_constant_N_per_m": {"Rb": 38, "Er": 142, "Cu": 49, "S": 123}, "rms_displacement_along_one_axis_at_298_K_Å": {"Rb": 0.12, "Er": 0.083, "Cu": 0.139, "S": 0.087}, "rms_displacement_along_one_axis_at_0_K_Å": {"Rb": 0.05, "Er": 0.034, "Cu": 0.056, "S": 0.05}, "rms_displacement_by_axis_at_298_K_Å": {"Rb": {"a": 0.127, "b": 0.117, "c": 0.115}, "Er": {"a": 0.08, "b": 0.091, "c": 0.079}, "Cu": {"a": 0.109, "b": 0.122, "c": 0.177}, "S": {"a": 0.085, "b": 0.087, "c": 0.089}}}, "structure": {"cell": {"a": 3.912, "b": 13.828, "c": 16.381}, "sites": [["Rb", "4c", 0, 0.0653, 0.25], ["Er", "8f", 0, 0.1929, 0.5933], ["Cu", "4c", 0, 0.3465, 0.25], ["Cu", "8f", 0, 0.4176, 0.5371], ["S", "4c", 0, 0.762, 0.25], ["S", "8f", 0, 0.1676, 0.0687], ["S", "8f", 0, 0.4376, 0.1138]], "relaxed_in": "r²SCAN", "starting_structure": "a measured one from the Crystallography Open Database"}, "ground_state": {"method": "r²SCAN", "program": "our DFT code", "energy_above_hull_meV_per_atom": 0, "magnetic_order_without_4f_moments": "none"}, "notes_on_the_results": {"notes": ["The zone's boundary is listed only where a wave doubles the cell. The softest mode there has 44% of its kinetic energy on Er, 28% on Cu and 19% on S, and moves the atoms mostly along b."]}, "run_times": {"this_property": ["Our DFT code, r²SCAN single point, 95 runs: from 20 s (22 atoms, 64 k-points) to 76 s (44 atoms, 32 k-points) on 16 vCPUs (AMD EPYC), summing to 78 min.", "Our DFT code, r²SCAN DFPT permittivity and Born charges with their ground state (22 atoms, 48 k-points, 384-point k-mesh for the field's response in a reduced basis): 13 min on 16 vCPUs (AMD EPYC).", "phonopy, phonon spectrum and thermal properties from given force constants (22 atoms): 7 s on 4 vCPUs (Intel Xeon).", "phonopy, phonon density of states from given force constants (22 atoms): 5 s on 4 vCPUs (Intel Xeon).", "phonopy, phonon dispersion from given force constants (22 atoms): 3 s on 4 vCPUs (Intel Xeon).", "Together these used 24 vCPU-hours."]}}